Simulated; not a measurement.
{"property": "binding energies and charge levels of a defect pair", "host": "4H-SiC", "formula": "SiC", "space_group": "P6_3mc", "defect": "Al on a site of Si next to B on a site of C", "symbol": "Al_Si–B_C", "method": "The defects' values and the gaps are calculated by DFT, and not measured. The main ones are the hybrid HSE06's, with r²SCAN's beside them where those were obtained. The program is the DFT code, a plane-wave PAW code, at 420 eV, with one mean-value k-point in each supercell. In every functional the cell is held at r²SCAN's lattice, and the host's sites and the distances between them are r²SCAN's. At each charge r²SCAN relaxed many starts in the small cell (sites, bonds made or broken, spins and random moves), and the best of those in the main cell. HSE06 then relaxed the best few at the charges that might be stable, with further starts where a carrier might settle on one atom. In the main cell the lowest states' energies add r²SCAN's change from that k-point to a 2×2×2 mesh. Charged cells have Kumagai and Oba's correction (Phys. Rev. B 89, 195205), by our own code, with the static permittivity. Band edges are the perfect crystal's in the same functional, a hybrid's from a coarse mesh plus r²SCAN's change to a fine one, and they aren't shifted to the measured gap. A state's change to the 2×2×2 mesh is less sure where it holds a carrier weakly, since r²SCAN then leaves a level partly filled on that mesh. Some of the pair's states weren't run in the large cell. As a check of the size, r²SCAN's lowest structures were relaxed again in the large cell. There is no spin–orbit coupling, dispersion term or vibrational energy. Each run's spin is collinear and fixed. Open shells with no net spin were tried only on dangling bonds in a covalent crystal, or where some moments had turned over by themselves. Holes on separate anions were mostly tried only with parallel spins, so their net spin is undecided.", "known_error": "Against 60 measured levels of pairs, most of them in Si and none a deep one in an oxide, this method's HSE06 missed by 0.09 eV on average and by at most 0.42, so close levels or spins may be in the wrong order, and 14 of the 60 came out metastable or at or beyond a band's edge. Against 18 measured binding energies HSE06 missed by 0.21 eV on average and by at most 0.74, nearly always binding too strongly. Other functionals' values weren't checked against measurements. Levels in wide-gap oxides and nitrides are probably less sure, since they move with the share of exact exchange. The large cell moved about 95% of r²SCAN's levels and bindings by 0.09 eV or less, though it tends to move a layered host's further. Searching 61 defects again, with three times the random moves, found a lower state in HSE06 for 5 of them, by 0.2 to 0.5 eV, and at 7 of 183 stable charges.", "definitions": "The two parts are nearest neighbours of their kinds of site, and an interstitial lies beside its partner or on an atom beside it. A binding energy is the separate parts' energy less the pair's, so it's positive where they attract. At a fixed charge the parts share it in the cheapest way that their counted states allow, which may leave a hole (h⁺) or an electron (e⁻) to the crystal. At a given Fermi level each has its own stable charge, and electrons come and go at that level. A neutral defect is the lowest of its neutral state and its charged ones with their carriers given to the crystal, at the band's edge or self-trapped. Each charge has the lowest sites, shape and spin that were found for it, so a level may join states on unlike sites. Levels are thermodynamic. Stable charges, structures and unlabelled values are HSE06's. A level at or just beyond an edge is of a localised state, and may lie inside the real gap, above all where HSE06's is too narrow. Another functional's values are for the same charges, from its own valence band, and may lie outside its own gap. They're left out where no such state was obtained in it, or its lowest isn't counted. A state isn't counted if a carrier has over 30% of its weight spread on the far half of the atoms, so shallow, hydrogen-like levels are missing, and such a donor or acceptor shows as charged across the gap. Nor is one in which the host breaks down at an extreme charge, by joining its anions with more holes than the parts bring or by further atoms leaving their sites, though most that have a milder charge's shape do count, as do most pairs with v_O at +2. Such states weren't searched in full. A state's energy is its cell's less the perfect cell's, with its electrons exchanged at the valence band's top and no reservoir for its atoms. Its nearest atoms are in Å from its middle. An atom's moment is the spin in its share of the cell, which can be a neighbour's dangling bond's. A small v is a vacancy.", "notes_with_values_in_HSE06_unless_they_name_another_method": [], "band_gap_eV": {"HSE06": 3.14, "r2SCAN": 2.6}, "binding_energies": {"at_fixed_charge": [{"reaction": "Al_Si(0) + B_C(+1) + 3 h⁺ → Al_Si–B_C(+4)", "binding_eV": {"HSE06": 1.29}}, {"reaction": "Al_Si(0) + B_C(0) → Al_Si–B_C(0)", "binding_eV": {"HSE06": 1.06}}, {"reaction": "Al_Si(-1) + B_C(0) → Al_Si–B_C(-1)", "binding_eV": {"HSE06": 0.29, "r2SCAN": 0.2, "r2SCAN_in_the_large_cell": 0.23}}, {"reaction": "Al_Si(-1) + B_C(-1) → Al_Si–B_C(-2)", "binding_eV": {"HSE06": -1.02, "r2SCAN": -1.02, "r2SCAN_in_the_large_cell": -1.01}}], "by_fermi_level_in_HSE06": [{"fermi_level": "the valence band's top", "reaction": "Al_Si(0) + B_C(+1) → Al_Si–B_C(+4) + 3 e⁻", "binding_eV": {"HSE06": 1.29}}, {"fermi_level": "mid-gap", "reaction": "Al_Si(-1) + B_C(-1) → Al_Si–B_C(-1) + e⁻", "binding_eV": {"HSE06": -0.68}}, {"fermi_level": "the conduction band's bottom", "reaction": "Al_Si(-1) + B_C(-1) → Al_Si–B_C(-2)", "binding_eV": {"HSE06": -1.02}}], "between_neutral_defects_in_HSE06": {"binding_eV": {"HSE06": 1.06}, "with_their_carriers_in_the_crystal": []}, "further_apart_in_r2SCAN": {"charge": -2, "about": "Some pairings beyond nearest neighbours, on the nearest pair's kinds of site, each relaxed once at its spin, with no search. A negative energy means that it's bound more strongly.", "pairings": [{"sites_apart_Å": 3.15, "energy_above_the_nearest_pair_eV": {"r2SCAN": -0.66}}, {"sites_apart_Å": 3.61, "energy_above_the_nearest_pair_eV": {"r2SCAN": -0.67}}, {"sites_apart_Å": 4.4, "energy_above_the_nearest_pair_eV": {"r2SCAN": -0.68}}]}}, "stable_charges_in_HSE06": [4, 0, -1, -2], "charge_transition_levels": [{"transition": "(+4/0)", "above_valence_band_eV": {"HSE06": 0.08, "r2SCAN": -0.37, "r2SCAN_in_the_large_cell": -0.36}, "below_conduction_band_in_HSE06_eV": 3.06}, {"transition": "(0/-1)", "above_valence_band_eV": {"HSE06": 0.94, "r2SCAN": 0.56, "r2SCAN_in_the_large_cell": 0.54}, "below_conduction_band_in_HSE06_eV": 2.2}, {"transition": "(-1/-2)", "above_valence_band_eV": {"HSE06": 1.9, "r2SCAN": 1.56, "r2SCAN_in_the_large_cell": 1.56}, "below_conduction_band_in_HSE06_eV": 1.24}], "levels_of_metastable_charges_between": [{"transition": "(+4/+3)", "above_valence_band_eV": {"HSE06": 0.37, "r2SCAN": -0.05}, "below_conduction_band_in_HSE06_eV": 2.77}, {"transition": "(+3/+2)", "above_valence_band_eV": {"HSE06": 0.52}, "below_conduction_band_in_HSE06_eV": 2.62}], "parts_alone": {"Al_Si": {"stable_charges_in_HSE06": [0, -1], "charge_transition_levels": [{"transition": "(0/-1)", "above_valence_band_eV": {"HSE06": 0.16}, "below_conduction_band_in_HSE06_eV": 2.98}]}, "B_C": {"stable_charges_in_HSE06": [1, 0, -1], "charge_transition_levels": [{"transition": "(+1/0)", "above_valence_band_eV": {"HSE06": 0.09, "r2SCAN": -0.1, "r2SCAN_in_the_large_cell": -0.04}, "below_conduction_band_in_HSE06_eV": 3.05}, {"transition": "(0/-1)", "above_valence_band_eV": {"HSE06": 0.6, "r2SCAN": 0.34, "r2SCAN_in_the_large_cell": 0.31}, "below_conduction_band_in_HSE06_eV": 2.54}]}}, "states": [{"method": "HSE06, with r²SCAN's change to the finer mesh in its energy", "charge": 4, "stable_for_fermi_levels_eV": [0.0, 0.08], "net_spin_μB": 0, "structure": "One B lies between the sites, with 4 C at 1.74 to 1.76 Å, 1 Al at 2.00 Å and 3 Si at 2.28 Å. One Al lies 0.73 Å from a 4-fold site of Si, with 1 B at 2.00 Å, 3 C at 2.14 to 2.15 Å and 3 Si at 2.75 Å. A 4-fold site of C is empty, 3.15 Å from the B and 1.16 Å from the Al. Those two atoms are 2.00 Å apart.", "energy_eV": {"HSE06": 196.917}, "of_which_Kumagai_Oba_correction_eV": 2.44, "nearest_atoms": ["B 0.00 0.00 -1.72", "Al 0.00 0.00 0.28", "C 0.00 0.00 -3.45", "C 0.00 -1.65 -1.09", "C -1.43 0.82 -1.09", "C 1.43 0.82 -1.09", "Si 1.73 -1.00 2.16", "Si 0.00 2.00 2.16", "Si -1.74 -1.00 2.17", "Si 1.62 0.94 -3.02", "Si -1.62 0.93 -3.02", "Si 0.00 -1.87 -3.02"], "next_state_found": {"method": "HSE06", "higher_by_eV": {"HSE06": 0.34}, "net_spin_μB": 0, "structure": "One Al lies 0.40 Å from a 4-fold site of Si, with 3 C at 1.95 to 2.09 Å and 1 B at 2.20 Å. One B lies between the sites, with 3 C at 1.59 to 1.66 Å, 2 Si at 2.14 Å and 1 Al at 2.20 Å. A 4-fold site of C is empty, 1.53 Å from the Al and 3.45 Å from the B. Those two atoms are 2.20 Å apart."}}, {"method": "HSE06, with r²SCAN's change to the finer mesh in its energy", "charge": 3, "stable_for_fermi_levels_eV": null, "net_spin_μB": 1, "structure": "One B lies between the sites, with 4 C at 1.71 to 1.83 Å, 1 Al at 2.03 Å and 3 Si at 2.31 to 2.33 Å. One Al lies 0.86 Å from a 4-fold site of Si, with 1 B at 2.03 Å, 3 C at 2.16 to 2.32 Å and 3 Si at 2.51 to 2.68 Å. A 4-fold site of C is empty, 3.06 Å from the B and 1.04 Å from the Al. Those two atoms are 2.03 Å apart. Its largest moments, in μB, are 0.25 on Si, 0.19 on Al and 0.10 on Si.", "energy_eV": {"HSE06": 197.285}, "of_which_Kumagai_Oba_correction_eV": 1.37}, {"method": "HSE06, with r²SCAN's change to the finer mesh in its energy", "charge": 2, "stable_for_fermi_levels_eV": null, "net_spin_μB": 0, "structure": "One Al lies 0.31 Å from a 4-fold site of Si, with 3 C at 1.92 to 1.93 Å and 1 B at 2.49 Å. One B lies on a 4-fold site of C, with 3 Si at 1.94 to 2.00 Å and 1 Al at 2.49 Å. Those two atoms are 2.49 Å apart.", "energy_eV": {"HSE06": 197.806}, "of_which_Kumagai_Oba_correction_eV": 0.487}, {"method": "HSE06, with r²SCAN's change to the finer mesh in its energy", "charge": 1, "stable_for_fermi_levels_eV": null, "net_spin_μB": 1, "structure": "One Al lies on a 4-fold site of Si, with 3 C at 1.93 Å and 1 B at 2.40 Å. One B lies 0.32 Å from a 4-fold site of C, with 3 Si at 1.93 to 1.98 Å and 1 Al at 2.40 Å. Those two atoms are 2.40 Å apart. Its largest moments, in μB, are 0.23 on B.", "energy_eV": {"HSE06": 197.339}, "of_which_Kumagai_Oba_correction_eV": 0.127}, {"method": "HSE06, with r²SCAN's change to the finer mesh in its energy", "charge": 0, "stable_for_fermi_levels_eV": [0.08, 0.94], "net_spin_μB": 0, "structure": "One B lies 0.31 Å from a 4-fold site of C, with 3 Si at 1.93 Å and 1 Al at 2.36 Å. One Al lies on a 4-fold site of Si, with 3 C at 1.93 to 1.94 Å and 1 B at 2.36 Å. Those two atoms are 2.36 Å apart.", "energy_eV": {"HSE06": 197.234}, "of_which_Kumagai_Oba_correction_eV": 0, "nearest_atoms": ["B 0.00 -1.11 -0.40", "Al 0.00 1.11 0.40", "Si -1.65 -1.72 0.40", "Si 0.00 -0.78 -2.30", "Si 1.64 -1.71 0.41", "C 1.63 1.86 -0.34", "C 0.00 0.93 2.32", "C -1.62 1.85 -0.34"], "next_state_found": {"method": "HSE06, with r²SCAN's change to the finer mesh in its energy", "higher_by_eV": {"HSE06": 0.05}, "net_spin_μB": 0, "structure": "One B lies on a 4-fold site of C, with 3 Si at 1.93 Å and 1 Al at 2.45 Å. One Al lies on a 4-fold site of Si, with 3 C at 1.92 Å and 1 B at 2.45 Å. Those two atoms are 2.45 Å apart."}}, {"method": "HSE06, with r²SCAN's change to the finer mesh in its energy", "charge": -1, "stable_for_fermi_levels_eV": [0.94, 1.9], "net_spin_μB": 1, "structure": "One B lies on a 4-fold site of C, with 3 Si at 1.91 Å and 1 Al at 2.12 Å. One Al lies on a 4-fold site of Si, with 3 C at 1.96 Å and 1 B at 2.12 Å. Those two atoms are 2.12 Å apart. Its largest moments, in μB, are 0.47 on B and 0.15 on Al.", "energy_eV": {"HSE06": 198.172}, "of_which_Kumagai_Oba_correction_eV": 0.183, "nearest_atoms": ["B 0.00 -1.00 -0.36", "Al 0.00 1.00 0.36", "Si -1.60 -1.75 0.36", "Si 1.60 -1.75 0.36", "Si 0.00 -0.83 -2.26", "C 1.62 1.85 -0.34", "C -1.62 1.84 -0.34", "C 0.00 0.92 2.32"], "next_state_found": {"method": "HSE06, with r²SCAN's change to the finer mesh in its energy", "higher_by_eV": {"HSE06": 0.05}, "net_spin_μB": 1, "structure": "One Al lies on a 4-fold site of Si, with 3 C at 1.96 to 1.97 Å and 1 B at 2.11 Å. One B lies on a 4-fold site of C, with 3 Si at 1.91 to 1.92 Å and 1 Al at 2.11 Å. Those two atoms are 2.11 Å apart. Its largest moments, in μB, are 0.48 on B and 0.15 on Al."}}, {"method": "HSE06, with r²SCAN's change to the finer mesh in its energy", "charge": -2, "stable_for_fermi_levels_eV": [1.9, 3.14], "net_spin_μB": 0, "structure": "One Al lies on a 4-fold site of Si, with 3 C at 1.99 Å and 1 B at 2.01 Å. One B lies on a 4-fold site of C, with 3 Si at 1.88 Å and 1 Al at 2.01 Å. Those two atoms are 2.01 Å apart.", "energy_eV": {"HSE06": 200.075}, "of_which_Kumagai_Oba_correction_eV": 0.703, "nearest_atoms": ["Al 0.00 0.00 -1.00", "B 0.00 0.00 1.00", "Si 1.55 -0.90 1.56", "Si 0.00 1.79 1.56", "Si -1.55 -0.90 1.56", "C -1.63 0.94 -1.65", "C 0.00 -1.88 -1.65", "C 1.63 0.94 -1.65"], "next_state_found": {"method": "HSE06, with r²SCAN's change to the finer mesh in its energy", "higher_by_eV": {"HSE06": 0.05}, "net_spin_μB": 0, "structure": "One B lies on a 4-fold site of C, with 3 Si at 1.87 to 1.88 Å and 1 Al at 1.99 Å. One Al lies on a 4-fold site of Si, with 3 C at 1.98 to 1.99 Å and 1 B at 1.99 Å. Those two atoms are 1.99 Å apart."}}], "search": {"charges_tried": [-4, -3, -2, -1, 0, 1, 2, 3, 4, 5, 6], "r2SCAN_relaxations_in_the_small_cell": 504, "r2SCAN_relaxations_in_the_main_cell": 50, "HSE06_relaxations": 32}, "host_crystal": {"lattice": "relaxed in r²SCAN", "primitive_cell_Å": ["3.0775 0.0000 0.0000", "-1.5388 2.6652 0.0000", "0.0000 0.0000 10.0765"], "atoms_Å": ["Si 0.0000 0.0000 10.0762", "Si 0.0000 0.0000 5.0380", "Si 0.0000 1.7768 2.5194", "Si 1.5388 0.8884 7.5577", "C 0.0000 0.0000 1.8885", "C 0.0000 0.0000 6.9268", "C 0.0000 1.7768 4.4143", "C 1.5388 0.8884 9.4526"], "static_permittivity_in_r2SCAN_xx_yy_zz": [9.7, 9.7, 10.4], "supercells": {"small": {"atoms": 96, "nearest_image_Å": 10.7}, "main": {"atoms": 160, "nearest_image_Å": 12.3, "matrix": [[0, 4, 0], [2, -1, -1], [-5, -2, 0]], "k_point": [0.188, 0.145, 0.25]}, "large": {"atoms": 320, "nearest_image_Å": 15.9}}}, "run_times": ["search of many r²SCAN relaxations, four at a time, in the small cell, 15 runs (96 atoms): 308 to 2,000 s each on 16 vCPUs (AMD EPYC, Intel Xeon).", "r²SCAN relaxation, in the main cell, 54 runs: 28 to 132 s each on 8 vCPUs (AMD EPYC, Intel Xeon).", "HSE06 band edges, in the primitive cell (8 atoms): 8 s on 32 vCPUs (AMD EPYC).", "r²SCAN band edges, in the primitive cell, 2 runs (8 atoms): 6 to 10 s each on 32 vCPUs (AMD EPYC).", "HSE06 relaxation, in the main cell, 33 runs: 5 to 14 s each on one H100.", "r²SCAN single point, in the main cell on 2×2×2 k-points, 40 runs: 34 to 114 s each on 16 vCPUs (AMD EPYC, Intel Xeon).", "r²SCAN single point, in the main cell, 17 runs: 22 to 56 s each on 8 vCPUs (AMD EPYC, Intel Xeon).", "r²SCAN relaxation, in the large cell: 31 s on 32 vCPUs (AMD EPYC).", "r²SCAN relaxation, in the large cell, 4 runs: 5 to 6 s each on one H100."]}